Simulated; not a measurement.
{"formula": "Y2NiCoO6", "space_group": "R-3", "property": "magnetic ordering temperature, exchange couplings and magnons", "method": {"name": "r²SCAN linear response, with a classical Monte Carlo", "program": "The DFT code and UppASD 6.0.2"}, "notes": ["The spins are turned slightly, with all the electrons free to relax, and the energy is mapped on E = −Σ J e·e over pairs of unit vectors, so a positive J favours parallel spins.", "The magnons are from linear spin-wave theory without anisotropy.", "The response leaves out the U with which the crystal was relaxed.", "The Curie–Weiss temperature is much rougher than an ordering temperature, and can have the wrong sign where couplings compete.", "A coupling's neighbours are the number of such pairs that an atom of its first site has, on average.", "The remaining notes are on the crystal's structure and ground state.", "In our tests on oxides, the gap in r²SCAN with a U missed measured ones by 0.5 eV on average, and was about as often too wide as too narrow.", "r²SCAN+U can choose the wrong magnetic order, or give one to a crystal that really has none."], "structure": {"cell": {"a": 5.409, "c": 12.546}, "sites": [["Y", "6c", 0, 0, 0.2544], ["Ni", "3a", 0, 0, 0], ["Co", "3b", 0, 0, 0.5], ["O", "18f", 0.0165, 0.4194, 0.2505]], "relaxed_in": "r²SCAN+U (U = 2.4 eV on Ni and 2.3 eV on Co)", "starting_structure": "a guess, made by putting other elements into another crystal's structure, and relaxing or resizing it with learned potentials"}, "values": {"curie_temperature_K": 259, "mean_field_temperature_K": 374, "curie_weiss_temperature_K": 356, "model_keeps_the_order": true, "magnon_bandwidth_meV": 278, "spin_wave_stiffness_meV_Å2": 259, "exchange_stiffness_pJ_per_m": 2.9, "mean_spins_with_what_they_induce_μB": {"Ni": 1.73, "Co": 1.27}, "chief_couplings": [{"pair": "Ni–Co", "distance_Å": 3.76, "neighbours": 6, "J_meV": 17.1}, {"pair": "Co–Co", "distance_Å": 5.22, "neighbours": 6, "J_meV": -0.5}, {"pair": "Ni–Ni", "distance_Å": 7.52, "neighbours": 6, "J_meV": -1.0}]}, "ground_state": {"method": "r²SCAN+U", "program": "dft", "energy_above_hull_meV_per_atom": 49, "magnetic_order": "ferromagnetic"}, "notes_on_the_results": {"notes": ["In this calculation it is an insulator.", "All of one atom's couplings add up to: Ni +96.3, Co +97.0 meV. The model fades them out between 7 and 14 Å, and each sum is of the faded ones, though the chief couplings are given whole.", "In the model this order is stable against every small turn, so no spiral, canting or other order lies lower.", "The response is on a k-mesh of 343 points, with a smearing of 0.05 eV.", "With the same couplings, quantum spins that all had one S would have mean-field and Curie–Weiss temperatures (S + 1)/S times as large as these classical ones. But the model's moments differ in size, and if the real spins do too, no such factor holds.", "For Cr, Mn, Fe and Ni, r²SCAN's couplings are usually too strong (judging by Alaei et al., arXiv:2504.15764). Classical spins order too low, which partly hides that in the temperature.", "The remaining notes are on the crystal's structure and ground state.", "The crystal lies 49 meV per atom above another structure of this formula, one built by analogy with a form of Sm₂NiCoO₆, in space group P2_1/c."]}, "run_times": {"this_property": ["r²SCAN single point (10 atoms, 5×5×5 k-mesh, spin-polarised, light settings): 11 s on 4 vCPUs (AMD EPYC).", "r²SCAN single point with exchange couplings (10 atoms, 7×7×7 k-mesh, spin-polarised): 2.8 min on 4 vCPUs (Intel Xeon).", "UppASD, classical Heisenberg Monte Carlo temperature scan with the model's ground state and spin waves (2 spins and 214 couplings per cell, supercells of some thousands of spins): 2.1 min on 2 vCPUs (AMD EPYC).", "Together these used 16 vCPU-minutes."]}}